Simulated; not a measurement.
{"formula": "AgCuZnSnTe4", "space_group": "I-4", "property": "doping limits", "method": {"name": "r²SCAN+rVV10 supercells of the charged native defects, at one k-point, corrected for their size, and set against HSE06's band edges", "program": "VASP 6.6.1, with our DFT code for the band edges and the permittivity, and pydefect 0.10.1 for the correction", "known_error": "Where two crystals' limits differed by 0.75 eV or more, the one with the lower value had reached the higher measured carrier density in 26 of 26 p-type pairs, mostly against three oxides, and 36 of 47 n-type ones, and in wide gaps the limits can be too hopeful by 0.7 eV or more."}, "notes": ["A limit is the Fermi level at which the first of these native defects costs nothing, and says nothing of whether a dopant dissolves or is shallow.", "The remaining notes are on the crystal's structure and ground state.", "r²SCAN+rVV10 puts Cu's and Ag's filled d levels too high, so such a compound's gap is typically 0.6 to 1.1 eV too narrow, and can close."], "values": {"host_band_gap_eV": 0.44, "p_type_limit_above_valence_band_eV": -0.13, "n_type_limit_below_conduction_band_eV": 0.15, "growth_for_these_limits": "the only one that competing phases leave", "are_only_lower_bounds": true}, "structure": {"cell": {"a": 6.198, "c": 12.423}, "sites": [["Ag", "2a", 0, 0, 0], ["Cu", "2b", 0, 0, 0.5], ["Zn", "2c", 0, 0.5, 0.25], ["Sn", "2d", 0, 0.5, 0.75], ["Te", "8g", 0.2263, 0.2468, 0.3807]], "relaxed_in": "r²SCAN+rVV10", "starting_structure": "a calculated one from the Open Quantum Materials Database"}, "ground_state": {"method": "r²SCAN+rVV10", "program": "our DFT code", "energy_above_hull_meV_per_atom": 26, "magnetic_order": "none"}, "notes_on_the_results": {"notes": ["The limits are from vacancies of Ag, Cu, Zn, Sn and Te; interstitial Ag, Cu, Zn, Sn and Te; the antisites Te on Ag, Te on Cu, Te on Zn, Te on Sn, Ag on Te, Cu on Te, Zn on Te, Zn on Ag, Zn on Cu, Sn on Ag, Sn on Cu, Sn on Zn, Ag on Zn, Ag on Sn, Cu on Zn, Cu on Sn, Zn on Sn and Sn on Te. Net charges are in brackets, with any spin. With its electrons paired, each is taken at its usual charges, or, if it has none, at growing charges of both signs, up to one that is too great for it, and beyond 4 only as far as its ions' full charges lead. Unpaired electrons are tried where one of those states has a level for them. A listed state needn't be the defect's stable one anywhere in the gap, and at a high charge may include carriers that the host traps beside it. The supercell has 48 atoms, and its images lie 11.6 Å apart. There, at one mean-value k-point, away from Γ, VASP relaxed 99 defect structures with PBEsol, and then, with r²SCAN+rVV10, each defect's best at each charge that it held. A relaxation stops, often at its first step in the second functional, once it is predicted to gain under 4 meV more in the first or 8 meV in the second, and that gain is counted. One that runs out of steps may have up to 50 meV left. The size correction (after Kumagai and Oba) uses a static permittivity of 10.8 to 11.4 by axis, from our DFT code's perturbation theory with r²SCAN. That functional gives this crystal next to no gap, so the permittivity is a rough one, from a coarse k-mesh that avoids the points of high symmetry, and with the response to a field in HSE06.", "Aligned by the mean electrostatic potential, HSE06's valence-band top lies 0.34 eV below r²SCAN+rVV10's, and its conduction-band bottom 0.12 eV above r²SCAN+rVV10's, whose bands overlap by 0.03 eV with the supercell's settings. Since its bands meet or nearly do, r²SCAN+rVV10's edges needn't be the same states as HSE06's, so whatever rests on them is rough. Spin–orbit coupling is left out, and may narrow that gap by up to a few tenths of an eV. The chemical potentials are bounded by the crystal's competing phases, calculated in our DFT code with r²SCAN+rVV10 at 0 K. Any lower form of its own formula is ignored. These energies put the crystal 26 meV per atom above its competing phases of other formulas, which is within the functional's error, so it is taken as level with them, which narrows the chemical potentials' range or fixes them.", "p-type limit: −0.13 eV, counted from the valence-band top into the gap, and so inside the band. Only with the Fermi level there would Zn on Ag (+) cost nothing. By HSE06's edges that is too near the edge to tell whether p-type doping is hindered. This is with chemical potentials, counted from the elements at 0 K, of −0.12 eV for Ag, −0.16 eV for Cu, −1.07 eV for Zn, −0.71 eV for Sn and 0.00 eV for Te, in equilibrium with elemental Te, solid Ag₂Te from the Materials Project, solid ZnTe from the Materials Project, solid AgSnTe₂ (structure by analogy) and solid Cu₅Sn₂Te₇ from the Materials Project.", "In that growth, with the Fermi level at the valence-band top, the formation energies, in the order in which the donors would pin it, are 0.13 eV for Zn on Ag (+), 0.15 eV for Zn on Cu (+), 0.69 eV for Sn on Zn (2+), 1.66 eV for Sn on Ag (3+), 1.70 eV for Sn on Cu (3+), 0.66 eV for interstitial Ag (+), 1.42 eV for Sn on Ag (2+, spin 1/2), 1.51 eV for Te on Zn (2+), 1.54 eV for Sn on Cu (2+, spin 1/2), 2.38 eV for Te on Ag (3+), 0.80 eV for Sn on Zn (+, spin 1/2), 1.64 eV for interstitial Zn (2+), 0.83 eV for interstitial Cu (+), 2.55 eV for Te on Cu (3+), 1.80 eV for Te on Ag (2+, spin 1/2), 1.93 eV for Te on Cu (2+, spin 1/2), 2.41 eV for interstitial Sn (2+), 1.26 eV for Te on Zn (+, spin 1/2), 1.49 eV for Sn on Ag (+), 1.51 eV for Te on Ag (+), 1.67 eV for Sn on Cu (+), 1.70 eV for Te on Cu (+), 3.92 eV for Zn on Te (2+), 1.96 eV for interstitial Zn (+, spin 1/2), 2.00 eV for Ag on Te (+), 2.52 eV for interstitial Sn (+, spin 1/2), 2.55 eV for Cu on Te (+) and 3.44 eV for Zn on Te (+, spin 1/2). Where a defect costs more at a greater charge, by these energies it never takes that charge with the Fermi level in the gap. Zn on Ag (+) has 4 Te at 2.66 Å, where Ag had 4 Te at 2.75 Å.", "n-type limit: 0.15 eV, counted from the conduction-band bottom into the gap. With the Fermi level there, Cu on Zn (−) costs nothing. This gap is too narrow, beside the method's error, to tell whether n-type doping is hindered. This is in the same growth. The limit depends on how stable solid AgSnTe₂ really is, for which only a predicted structure was used.", "In that growth, with the Fermi level at the conduction-band bottom, the formation energies, in the order in which the acceptors would pin it, are −0.15 eV for Cu on Zn (−), −0.11 eV for Ag on Zn (−), 0.06 eV for the Cu vacancy (−), 0.08 eV for the Ag vacancy (−), 0.40 eV for Zn on Sn (2−), 0.41 eV for the Zn vacancy (2−), 0.81 eV for Cu on Sn (2−, spin 1/2), 1.35 eV for Cu on Sn (3−), 0.92 eV for Ag on Sn (2−, spin 1/2), 1.45 eV for Ag on Sn (3−), 0.70 eV for Zn on Sn (−, spin 1/2), 0.73 eV for the Zn vacancy (−, spin 1/2), 2.25 eV for the Sn vacancy (3−, spin 1/2), 3.05 eV for the Sn vacancy (4−), 2.45 eV for interstitial Te (2−), 2.52 eV for the Sn vacancy (2−), 5.16 eV for Zn on Te (4−), 3.92 eV for Ag on Te (3−), 3.96 eV for Cu on Te (3−), 1.46 eV for Ag on Sn (−), 3.29 eV for Cu on Te (2−, spin 1/2), 3.29 eV for Sn on Te (2−), 3.64 eV for Zn on Te (2−), 2.19 eV for interstitial Te (−, spin 1/2), 2.50 eV for Sn on Te (−, spin 1/2), 2.77 eV for the Sn vacancy (−, spin 1/2), 2.97 eV for Ag on Te (−), 3.39 eV for Cu on Te (−) and 3.82 eV for Zn on Te (−, spin 1/2). Where a defect costs more at a greater charge, by these energies it never takes that charge with the Fermi level in the gap. Cu on Zn (−) has 4 Te at 2.57 Å, where Zn had 4 Te at 2.66 Å.", "The Te vacancy (2+), the Te vacancy (+), interstitial Sn (4+), interstitial Sn (3+), Te on Zn (4+), Te on Zn (3+), Te on Sn (2+), Te on Sn (+), Ag on Te (3+), Ag on Te (2+), Cu on Te (3+), Cu on Te (2+), Zn on Te (4+) and Zn on Te (3+) are left out, since each doesn't hold that charge here, and takes electrons from the valence band or from distant atoms. The Te vacancy (2−) and the Te vacancy (−) are left out, since each doesn't hold that charge here, and gives electrons to the conduction band or to distant atoms. Whether a defect holds a charge was tested only in PBEsol or r²SCAN, so a state that is left out might be held with the Fermi level between r²SCAN's band edge and HSE06's. The p-type limit lies beyond r²SCAN's own band edge, so such a state could pin the Fermi level sooner. Ag on Cu and Cu on Ag weren't calculated, being neutral at the ions' usual charges. But such an added ion may take another charge, so a limit may be too hopeful. A hole or an electron in a wide orbital that is made of a band's own states is taken to move with that band's edge from r²SCAN to HSE06. The formation energies above include that change, which is 0.12 eV for interstitial Zn (+, spin 1/2), 0.69 eV for Zn on Te (2+), 0.34 eV for Zn on Te (+, spin 1/2), 0.34 eV for the Zn vacancy (−, spin 1/2), 0.69 eV for the Sn vacancy (2−), 1.03 eV for the Sn vacancy (−, spin 1/2), 0.25 eV for Ag on Te (−), 0.69 eV for Ag on Sn (−), 0.25 eV for Cu on Te (−), 0.34 eV for Zn on Te (−, spin 1/2), 0.34 eV for Zn on Sn (−, spin 1/2) and 0.25 eV for Sn on Te (2−)."]}, "run_times": {"this_property": ["Our DFT code, r²SCAN single point, 2 runs (8 atoms): 9 s (36 k-points) and 49 s (432 k-points) on 4 vCPUs (Intel Xeon).", "Our DFT code, r²SCAN single point with band energies, 3 runs (8 atoms): from 30 s (75 k-points, bands at 4 k-points) to 54 s (200 k-points, bands at 143 k-points) on 4 vCPUs, summing to 1.9 min.", "Our DFT code, r²SCAN single point with band energies (8 atoms, 200 k-points, bands at 476 k-points): 4 s on one H100 GPU.", "Our DFT code, HSE06 single point with band energies, 2 runs (8 atoms, 75 k-points): 65 s (bands at 3 k-points) and 1.9 min (bands at 2 k-points) on 16 vCPUs (AMD EPYC).", "Our DFT code, HSE06 single point (8 atoms, 75 k-points): 60 s on 16 vCPUs (Intel Xeon 6975P-C).", "Our DFT code, r²SCAN DFPT permittivity and Born charges with their ground state, stopped by an error (8 atoms, 32 k-points): 11 s on 16 vCPUs (AMD EPYC).", "Our DFT code, HSE06 DFPT permittivity and Born charges with their ground state (8 atoms, 32 k-points): 26 min on 16 vCPUs (Intel Xeon 6975P-C).", "Our DFT code, r²SCAN DFPT Γ-point phonons with their ground state (8 atoms, 32 k-points): 63 min on 4 vCPUs (Intel Xeon 6975P-C).", "pydefect, finite-size charge corrections, 159 runs: 2 to 3 s each on 4 vCPUs, summing to 5.5 min.", "Its runs, timed or not, include those on the perfect crystal, and any on an element, but not those behind its hull of competing phases."]}}